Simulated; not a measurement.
{"formula": "BaVS3", "space_group": "P6_3/mmc", "property": "Bader charges", "method": {"name": "r²SCAN, with Bader's analysis of the density", "program": "our DFT code", "known_error": "In our tests on over 100 crystals, our DFT code's and VASP's mean charges of an element differed by 0.01 e in the median, and by about 0.3 e at most, in perchlorates, where our DFT code's match a calculation with all the electrons."}, "notes": ["A Bader charge is not an oxidation state: in a salt it's usually smaller, and in an alloy it also counts how the atoms share the space.", "Our own script averages the atoms' charges, and gives any maximum of the density on a bond between two like atoms of a non-metal or metalloid to those atoms.", "Electrons between the atoms, as in an electride, count as an atom's unless the density has a maximum there.", "The remaining notes are on the crystal's structure and ground state.", "A real form can lie above another if it is made at high pressure or temperature. DFT can also misrank two forms, as r²SCAN puts rutile above anatase, and hcp Co above bcc.", "Without a U, r²SCAN can turn an insulating sulfide or selenide with moments into a metal, as r²SCAN did GaV₄S₈ in our tests, though most such metals had no gap in HSE06 either.", "r²SCAN can give a metal moments that are too large, or that the real one lacks, and can choose the wrong order."], "caution": "The crystal's structure or ground state is in some doubt; see the notes after the results.", "values": {"mean_charges_e": {"Ba": 1.56, "V": 1.6, "S": -1.05}, "mean_basin_volumes_Å3": {"Ba": 26.1, "V": 8.8, "S": 25.8}}, "structure": {"cell": {"a": 6.7, "c": 5.769}, "sites": [["Ba", "2c", "1/3", "2/3", 0.25], ["V", "2a", 0, 0, 0], ["S", "6h", 0.8374, 0.6748, 0.25]], "relaxed_in": "r²SCAN", "starting_structure": "a measured one from the Crystallography Open Database"}, "ground_state": {"method": "r²SCAN", "program": "our DFT code", "energy_above_hull_meV_per_atom": 44, "magnetic_order": "ferromagnetic"}, "notes_on_the_results": {"notes": ["The remaining notes are on the crystal's structure and ground state.", "Another structure of this formula, a measured one (COD 1008375) in space group Cmc2_1, lies 29 meV per atom below the crystal.", "The V ions lie on a symmetry axis and, by a rough count from the net moment, may have their d level partly filled. Uniform strains that split it led to no clearly lower state, but no run started from a Jahn–Teller distortion that alternates from ion to ion. So r²SCAN could have missed a gap that needs such a distortion, or an order of the orbitals or charges."]}, "run_times": {"this_property": ["Our DFT code, r²SCAN single point with Bader charges (10 atoms, 768 k-points, spin-polarised): 23 s on 16 vCPUs (AMD EPYC)."]}}